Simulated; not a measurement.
{"formula": "Sr4Hf3IrO12", "space_group": "P-1", "property": "band gap", "method": {"name": "HSE06, without phonons or spin–orbit coupling", "program": "The DFT code (and the DFT code for the ground state's spin–orbit coupling)", "known_error": "In our one test on a magnet of a 4d or 5d metal HSE06's gap was about 2 eV wider than the measured one, and in 44 magnetic insulators of 3d metals it missed by 0.7 eV on average."}, "notes": ["Whether the gap is direct is left open, since the calculated cell is nearly 2 copies of a smaller one, whose bands it folds together.", "HSE06 with spin–orbit coupling isn't set up here for magnets.", "Spin–orbit coupling, which is left out, may change this gap.", "An atomic sphere holds only a third to three quarters of a 4d or 5d ion's spin.", "The remaining notes are on the crystal's structure and ground state.", "The ground state's two gaps alone don't show whether spin–orbit coupling has inverted the bands.", "Without a U, r²SCAN can turn an insulating oxide or halide with moments into a metal.", "The magnetic orders were compared without spin–orbit coupling, which is strong on Ir, and can change which is lowest.", "r²SCAN can give a metal moments that are too large, or that the real one lacks, and can choose the wrong order."], "caution": "Some of these results are doubtful; see the notes after them.", "values": {"band_gap_eV": 1.1, "gap_type": null, "least_direct_gap_eV": null, "band_gap_with_spin_orbit_eV": null, "sizes_of_the_largest_moments_within_atomic_spheres_μB": {"Ir": 0.51}}, "structure": {"cell": {"a": 5.724, "b": 5.728, "c": 8.111, "alpha": 89.91, "beta": 90.11, "gamma": 90.4}, "sites": [["Sr", "2i", 0.0231, 0.5016, 0.2571], ["Sr", "2i", 0.4819, 0.0042, 0.7439], ["Hf", "1a", 0, 0, 0], ["Hf", "1b", 0, 0, 0.5], ["Hf", "1e", 0.5, 0.5, 0], ["Ir", "1h", 0.5, 0.5, 0.5], ["O", "2i", 0.0055, 0.9402, 0.7496], ["O", "2i", 0.2062, 0.2945, 0.9677], ["O", "2i", 0.2387, 0.2722, 0.531], ["O", "2i", 0.2681, 0.7661, 0.4714], ["O", "2i", 0.2946, 0.7943, 0.028], ["O", "2i", 0.4876, 0.4422, 0.2545]], "relaxed_in": "r²SCAN", "starting_structure": "a guess, made by putting other elements into another crystal's structure, and relaxing or resizing it with learned potentials"}, "ground_state": {"method": "r²SCAN", "program": "The DFT code, and the DFT code for spin–orbit coupling, in r²SCAN's locally collinear form", "energy_above_hull_meV_per_atom": 10, "band_gap_eV": 0.0, "band_gap_with_spin_orbit_eV": 0.09, "magnetic_order": "ferromagnetic", "kind_of_order_is_decided_in_this_method": false}, "notes_on_the_results": {"notes": ["HSE06 can hold up moments and open a false gap in a compound of a 4d or 5d metal that is really a metal, as many ruthenates and molybdates are.", "The structure was relaxed as a metal's, since r²SCAN leaves it no gap.", "The remaining notes are on the crystal's structure and ground state.", "The magnetic order is undecided, since the lowest states are too close to rank with confidence.", "Spin–orbit coupling takes the ground state's largest spin moment from 0.48 to 0.03 μB.", "The run with the coupling has a gap of 0.09 eV, and the ground state has none without it, where one under 0.05 eV counts as none. The spins' common axis was held where it started, and another may be lower in energy.", "With spin–orbit coupling, Ir's spin density can point many ways within each atom, and r²SCAN has no unique form for that. The run with it takes the locally collinear form, which follows the spin's direction at each point. The gap and Ir's spin can depend strongly on that choice, and on the code. The projected form, which is the DFT code's default and takes only the spin along one axis, tends to give narrower gaps, and the multicollinear form wider ones. None is known to be the most accurate."]}, "run_times": {"this_property": ["HSE06 single point with band energies, 2 runs (20 atoms, 60 k-points, spin-polarised): 3.5 min (bands at 8 k-points) and 4.5 min (bands at 7 k-points) on 16 vCPUs (AMD EPYC)."]}}